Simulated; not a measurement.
{"formula": "(H3O)NO3·2H2O", "space_group": "P2_12_12_1", "property": "band gap", "method": {"name": "HSE06, without phonons or spin–orbit coupling, but for the values that name the coupling", "program": "dft", "known_error": "In our tests on crystals of molecules or rare-gas atoms, HSE06's gap was 2 to 4.6 eV narrower than our G₀W₀'s and 3.8 narrower than one measured band gap, though 0.3 above one edge of absorption."}, "notes": ["The nitrate ion also absorbs light near 4.1 eV, by an excitation within the ion, which a band gap leaves out (in water at 303 nm: Holliman et al., 2017, Sci. Rep. 7, 11105).", "HSE06's band edges were sought on its k-mesh, at points where the ground state's bands lie at or near their edges, and where its own levels pointed to a narrower gap. So a place that symmetry doesn't fix is usually taken from those bands, and is only rough.", "Coordinates of k are in the reciprocal axes of the conventional cell."], "caution": "The crystal's structure or ground state is in some doubt; see the notes after the results.", "structure": {"cell": {"a": 3.283, "b": 9.341, "c": 14.505}, "sites": [["N", "4a", 0.1761, 0.2258, 0.1667], ["H", "4a", 0.0595, 0.8181, 0.1651], ["H", "4a", 0.0491, 0.5324, 0.666], ["H", "4a", 0.1134, 0.9119, 0.5391], ["H", "4a", 0.1488, 0.2886, 0.6154], ["H", "4a", 0.16, 0.0904, 0.5548], ["H", "4a", 0.1777, 0.0179, 0.4491], ["H", "4a", 0.2907, 0.9276, 0.8041], ["O", "4a", 0.0235, 0.1098, 0.1914], ["O", "4a", 0.1129, 0.9507, 0.8564], ["O", "4a", 0.0437, 0.008, 0.5122], ["O", "4a", 0.1703, 0.7933, 0.1047], ["O", "4a", 0.1854, 0.7579, 0.587], ["O", "4a", 0.1948, 0.3296, 0.2222]], "relaxed_in": "r²SCAN+rVV10", "starting_structure": "a calculated one from the Materials Project"}, "values": {"band_gap_eV": 5.73, "gap_type": "indirect", "valence_top_at": "Γ", "conduction_bottom_at": "zone-boundary point k = (0.5, 0, 0)", "least_direct_gap_eV": 5.78, "least_direct_gap_at": "near k = (0.44, 0, 0)", "band_gap_with_spin_orbit_eV": 5.73}, "ground_state": {"method": "r²SCAN+rVV10", "program": "dft", "energy_above_hull_meV_per_atom": 0, "band_gap_eV": 4.21, "magnetic_order": "none"}, "notes_on_the_results": {"notes": ["Spin–orbit coupling doesn't change the gap in r²SCAN on this structure, and so is taken not to change HSE06's.", "The remaining notes are on the crystal's structure and ground state.", "Learned potentials relaxed some other structures of this formula and put them higher, and DFT didn't calculate them, so one may still be lower."]}, "run_times": {"this_property": ["HSE06 single point with band energies (56 atoms, 12 k-points, bands at 5 k-points): 36 s on 16 vCPUs (AMD EPYC).", "r²SCAN single point (56 atoms, 24 k-points): 23 s on 4 vCPUs (AMD EPYC).", "r²SCAN single point (56 atoms, 84 k-points): 16 s on 16 vCPUs (AMD EPYC).", "r²SCAN single point with band energies, 2 runs (56 atoms, 24 k-points): 13 s (bands at 16 k-points) and 23 s (bands at 52 k-points) on 16 vCPUs (AMD EPYC).", "r²SCAN+SOC single point with band energies (56 atoms, 24 k-points, with a search for the band edges over many further k-points): 1.8 min on 16 vCPUs (AMD EPYC).", "Together these used 53 vCPU-minutes.", "Of these, the runs added for a study of the band edges with spin–orbit coupling (methods run: r²SCAN, r²SCAN+SOC) used 43 vCPU-minutes.", "A calculation may also rest on runs that weren't added for it."]}}